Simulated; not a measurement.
{"formula": "Zr3Ir2PdZn3", "space_group": "P-62m", "property": "optical response and colour of a metal", "method": {"name": "r²SCAN", "program": "dft", "known_error": "In our tests on 21 metals, its reflectance near 633 nm missed the measured one by 4 percentage points in the median, but by 19 to 28 in copper, TiN and AuAl₂, and in an earlier test by 38 in VN."}, "notes": ["The spectrum is that of independent particles, without local fields or spin–orbit coupling. The free electrons' damping isn't calculated, but taken as 0.1 eV. The transitions between bands are smeared by 0.1 eV, and their lifetimes, which would smooth peaks and dips, are left out.", "A reflectance is a flat surface's at normal incidence, and the colour is that of its mirror reflection in daylight. They and ε are means over polarisations. The film is free-standing and has that mean ε, and the sunlight is AM1.5G. The sphere is far smaller than the wavelength, and a value for a range is a mean over photon energy. The dip is the lowest clear local minimum from 390 to 750 nm, and its place is only rough.", "The lowest plasmon is taken as the first energy at which ε₁ rises through zero with an ε₂ under 2, or under 5 if that zero is sharp. The strongest peak of energy loss can lie far higher. Over 8 eV ε₁ often grazes zero, so the plasmon can be many eV wide, and another zero could have counted. Its energy hasn't been tested against measurement."], "values": {"unscreened_plasma_energy_of_free_electrons_eV": 3.9, "least_unscreened_plasma_energy_over_polarisations_eV": 3.22, "polarisation_of_plasmon_and_onset": "along c", "lowest_plasmon_eV": 13.85, "interband_onset_eV": null, "reflectance_percent": {"450 nm": 53, "550 nm": 52, "633 nm": 48, "650 nm": 49}, "permittivity_at_633_nm": {"ε1": 4.0, "ε2": 17}, "dip_in_reflectance": {"wavelength_nm": 630, "reflectance_percent": 48}, "interband_ε2": {"0.5 eV": 115, "0.75 eV": 54, "1 eV": 43, "1.25 eV": 23, "1.5 eV": 17, "2 eV": 18, "3 eV": 15, "5 eV": 9.7}, "colour_CIELAB": {"L*": 77, "a*": -4, "b*": -1, "C*": 4}, "sunlight_absorbed_by_an_opaque_piece_percent": 40, "daylight_through_a_10_nm_film_percent": 22, "width_of_hyperbolic_range_eV": 0.0, "absorption_of_a_small_sphere_in_water_um2_per_um3": {"400 to 700 nm": 14, "700 to 1350 nm": 5.7}, "mean_interband_ε2_from_800_to_2500_nm": 44}, "structure": {"cell": {"a": 7.204, "c": 3.417}, "sites": [["Zr", "3f", 0.4074, 0, 0], ["Ir", "2d", "1/3", "2/3", 0.5], ["Pd", "1a", 0, 0, 0], ["Zn", "3g", 0.7352, 0, 0.5]], "relaxed_in": "r²SCAN", "starting_structure": "a calculated one from the Open Quantum Materials Database"}, "ground_state": {"method": "r²SCAN", "program": "dft", "energy_above_hull_meV_per_atom": 11, "magnetic_order": "none"}, "notes_on_the_results": {"notes": ["The free electrons' plasma energy is 3.90 eV (3.2 across c and 5.0 along c). The plasmon is given for light polarised along c, where the crystal conducts best. That polarisation's ε₁ first rises through zero at 1.95 eV, but with an ε₂ of 12 that is too damped to count as a plasmon. The lowest zero that is sharp, or has little loss, is the plasmon at 13.85 eV.", "Up to 8 eV, the mean ε₂ of the transitions between bands has a local peak of 22 at 2.3 eV. For light polarised along c, the ε₂ of the transitions between bands is already over 1 at 0.3 eV, the lowest energy that is looked at, so no onset is given. A clear window, in which it stays under 1 just above the plasmon, is looked for only where the plasmon lies under 5 eV.", "At 633 nm, depending on the polarisation, it reflects 50% across c and 45% along c, a contrast of 4 points by the unrounded values.", "Between 0.5 and 5 eV, a small sphere of it in water absorbs with its most prominent peak at 1.82 eV, where its cross-section for each volume is 12 μm² per μm³ and ε is −3.4 + 11i for the polarisation that absorbs most. By 5 eV that cross-section has risen further, to 51. The sphere's plasmon needs ε₁ near −3.5 and a small ε₂.", "From 2.83 eV to 3.51 eV, ε₁ is negative for one polarisation and positive for another, and that is the widest of several such stretches. But to count as hyperbolic it has to be larger in size than ε₂ in both, and no such range is 0.05 eV wide. Within that stretch it comes nearest at 2.89 eV, where ε is −1.5 + 16i across c and 1.2 + 12i along c."]}, "run_times": {"this_property": ["r²SCAN single point with independent-particle optics (9 atoms, 468 k-points, 140 bands, k·p interpolation between the k-points): 1.9 min on 4 vCPUs (AMD EPYC)."]}}